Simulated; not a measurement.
{"formula": "Sr2GeAsN", "space_group": "P2_1/m", "property": "phonon spectrum", "method": {"name": "harmonic phonons by finite displacements in r²SCAN", "program": "The DFT code for the forces and phonopy 4.13 for the interpolation, with our own scripts for the force constants and sums", "known_error": "In our tests of r²SCAN on insulators without moments, the highest optical frequency at Γ, without any longitudinal shift, was typically 1.3% from the measured one (91 crystals) and the entropy at 298 K 1.2% (62), with nine in ten within about 6 and 4%, but one soft polar mode was 30% too low."}, "notes": ["The force constants are from frozen waves at 8 distinct wavevectors, on a superlattice that is at least 7 Å across.", "The LO–TO splitting is from Born charges and ε∞ found by perturbation theory with r²SCAN.", "The optical frequencies at Γ are without the shift of the longitudinal modes.", "On a superlattice under 10 Å across the displacements may be off by 5% or more, since it has few of the long waves on which they rest.", "The sums over the modes are given whether or not the crystal survives to each temperature, and leave out anharmonicity and thermal expansion.", "An instability between the calculated wavevectors could be missed, as could a weak one to a uniform strain.", "The Debye temperature is that of a Debye spectrum with the same mean frequency, and can lie far from the usual one, which rests on the sound waves.", "The dispersion's lines are in the reciprocal axes of the conventional cell, and run from Γ up to the wave that doubles the primitive cell. A point with * is interpolated, which is least sure for the lowest branches, and can make a real mode imaginary. At ζ = 0 the longitudinal modes have their shift for that direction. On a superlattice under 10 Å across, a low mode with * can be off by half or more, as one was in our test of HfVGe.", "Wavevectors q are in the reciprocal axes of the conventional cell."], "caution": "The crystal's structure or ground state is in some doubt; see the notes after the results.", "structure": {"cell": {"a": 6.711, "b": 3.979, "c": 9.311, "beta": 108.37}, "sites": [["Sr", "2e", 0.2015, 0.25, 0.4498], ["Sr", "2e", 0.2108, 0.25, 0.8748], ["Ge", "2e", 0.5451, 0.25, 0.3109], ["As", "2e", 0.6827, 0.25, 0.8343], ["N", "2e", 0.8231, 0.25, 0.3152]], "relaxed_in": "r²SCAN", "starting_structure": "a calculated one from the Alexandria database"}, "values": {"has_imaginary_modes": false, "highest_frequency_cm-1": 711, "optical_frequencies_at_gamma_cm-1": [63, 72, 79, 84, 87, 95, 98, 106, 108, 117, 119, 125, 135, 142, 154, 182, 183, 187, 216, 228, 236, 265, 276, 318, 330, 654, 661], "highest_longitudinal_frequency_at_gamma_cm-1": 711, "frequencies_at_zone_boundary_cm-1": {"q = (1/2, 0, 1/2)": [34, 36, 68, 69, 73, 79, 87, 88, 93, 104, 111, 114, 116, 122, 130, 139, 159, 181, 182, 183, 185, 198, 217, 238, 267, 277, 312, 321, 677, 702], "q = (0, 0, 1/2)": [40, 47, 47, 48, 71, 78, 81, 82, 90, 94, 102, 103, 109, 122, 125, 138, 156, 161, 182, 183, 189, 217, 229, 239, 268, 273, 332, 351, 654, 665], "q = (1/2, 0, 0)": [50, 53, 57, 61, 72, 79, 82, 92, 97, 104, 108, 112, 119, 119, 128, 134, 153, 181, 181, 182, 193, 194, 220, 236, 270, 274, 312, 331, 685, 687], "q = (1/2, 1/2, 1/2)": [62, 62, 83, 83, 98, 98, 100, 100, 105, 105, 124, 124, 131, 131, 140, 140, 160, 160, 178, 178, 199, 199, 216, 216, 293, 293, 336, 336, 651, 651], "q = (1/2, 1/2, 0)": [65, 65, 82, 82, 98, 98, 102, 102, 111, 111, 120, 120, 125, 125, 142, 142, 159, 159, 178, 178, 199, 199, 217, 217, 293, 293, 336, 336, 650, 650], "q = (0, 1/2, 0)": [65, 65, 78, 78, 83, 83, 99, 99, 107, 107, 120, 120, 129, 129, 140, 140, 151, 151, 185, 185, 197, 197, 220, 220, 300, 300, 343, 343, 644, 644], "q = (0, 1/2, 1/2)": [69, 69, 79, 79, 87, 87, 96, 96, 106, 106, 111, 111, 131, 131, 140, 140, 154, 154, 186, 186, 196, 196, 221, 221, 298, 298, 345, 345, 644, 644]}, "dispersion_cm-1": {"(ζ, 0, 0)": {"ζ = 0": [0, 0, 0, 63, 72, 79, 84, 87, 95, 105, 107, 109, 117, 119, 125, 142, 151, 157, 183, 183, 191, 216, 228, 236, 265, 276, 327, 330, 662, 709], "ζ = 1/4*": [28, 34, 52, 66, 67, 82, 84, 93, 94, 102, 104, 109, 118, 119, 127, 142, 155, 158, 182, 183, 191, 215, 225, 233, 267, 275, 319, 332, 668, 703], "ζ = 1/2": [50, 53, 57, 61, 72, 79, 82, 92, 97, 104, 108, 112, 119, 119, 128, 134, 153, 181, 181, 182, 193, 194, 220, 236, 270, 274, 312, 331, 685, 687]}, "(0, ζ, 0)": {"ζ = 0": [0, 0, 0, 63, 72, 79, 87, 90, 95, 98, 105, 107, 119, 125, 134, 135, 142, 154, 183, 184, 187, 216, 228, 236, 276, 306, 318, 330, 654, 662], "ζ = 1/4*": [45, 58, 62, 68, 76, 87, 90, 97, 103, 103, 106, 115, 122, 126, 135, 138, 151, 154, 183, 192, 194, 202, 221, 226, 300, 310, 320, 329, 647, 653], "ζ = 1/2": [65, 65, 78, 78, 83, 83, 99, 99, 107, 107, 120, 120, 129, 129, 140, 140, 151, 151, 185, 185, 197, 197, 220, 220, 300, 300, 343, 343, 644, 644]}, "(0, 0, ζ)": {"ζ = 0": [0, 0, 0, 63, 72, 79, 84, 87, 97, 103, 105, 107, 117, 119, 125, 142, 146, 157, 183, 183, 194, 216, 231, 236, 265, 276, 330, 353, 656, 662], "ζ = 1/4*": [21, 25, 39, 61, 65, 75, 80, 93, 97, 99, 104, 107, 110, 120, 123, 140, 150, 160, 182, 183, 192, 217, 230, 238, 266, 275, 331, 352, 655, 663], "ζ = 1/2": [40, 47, 47, 48, 71, 78, 81, 82, 90, 94, 102, 103, 109, 122, 125, 138, 156, 161, 182, 183, 189, 217, 229, 239, 268, 273, 332, 351, 654, 665]}}, "density_of_states": {"bin_width_cm-1": 40, "percent_of_modes": [1, 14, 25, 19, 12, 9, 1, 7, 5, 0, 0, 0, 0, 0, 0, 0, 6, 1]}, "mean_frequency_cm-1": 188, "mean_frequency_by_element_cm-1": {"Sr": 118, "Ge": 185, "As": 124, "N": 393}, "debye_temperature_of_the_mean_frequency_K": 360, "widest_gap_cm-1": 290, "branch_groups": [{"branches": 24, "range_cm-1": [0, 239], "kinetic_energy_percent": {"Sr": 49, "As": 25, "Ge": 22}}, {"branches": 4, "range_cm-1": [265, 353], "kinetic_energy_percent": {"N": 85, "Ge": 11}}, {"branches": 2, "range_cm-1": [643, 711], "kinetic_energy_percent": {"N": 89, "Ge": 10}}], "zero_point_energy_meV_per_atom": 34.9, "vibrational_free_energy_meV_per_atom": {"50 K": 34, "100 K": 30, "200 K": 10, "298 K": -21, "600 K": -157, "1000 K": -396}, "vibrational_entropy_J_per_K_mol_atoms": {"50 K": 4.3, "100 K": 12.7, "200 K": 25.6, "298 K": 34.3, "600 K": 50.9, "1000 K": 63.4}, "isochoric_heat_capacity_J_per_K_mol_atoms": {"50 K": 8.3, "100 K": 15.7, "200 K": 21.0, "298 K": 22.8, "600 K": 24.3, "1000 K": 24.7}, "isochoric_specific_heat_at_298_K_J_per_g_K": 0.338, "mean_on_site_force_constant_N_per_m": {"Sr": 85, "Ge": 201, "As": 78, "N": 155}, "rms_displacement_along_one_axis_at_298_K_Å": {"Sr": 0.106, "Ge": 0.096, "As": 0.104, "N": 0.106}, "rms_displacement_along_one_axis_at_0_K_Å": {"Sr": 0.044, "Ge": 0.042, "As": 0.046, "N": 0.064}, "rms_displacement_by_axis_at_298_K_Å": {"Sr": {"a": 0.099, "b": 0.109, "c": 0.11}, "Ge": {"a": 0.094, "b": 0.099, "c": 0.09}, "As": {"a": 0.105, "b": 0.096, "c": 0.114}, "N": {"a": 0.091, "b": 0.108, "c": 0.123}}}, "ground_state": {"method": "r²SCAN", "program": "dft", "energy_above_hull_meV_per_atom": 103, "magnetic_order": "none"}, "notes_on_the_results": {"notes": ["The zone's boundary is listed only where a wave doubles the cell. The softest mode there has 60% of its kinetic energy on Sr, 23% on Ge and 13% on As, and moves the atoms mostly along b. Sr moves furthest.", "The remaining notes are on the crystal's structure and ground state.", "In r²SCAN, a gap as narrow as this crystal's is often half the real one, or less."]}, "run_times": {"this_property": ["r²SCAN single point, 83 runs: from 13 s (10 atoms, 288 k-points) to 2.5 min (20 atoms, 144 k-points) on 16 vCPUs, summing to 80 min.", "r²SCAN DFPT permittivity and Born charges with their ground state (10 atoms, 96 k-points, further k-points of its own for the field's response): 45 s on 16 vCPUs (AMD EPYC).", "phonopy, phonon spectrum and thermal properties from given force constants (10 atoms): 2 s on 4 vCPUs (AMD EPYC).", "phonopy, phonon density of states from given force constants (10 atoms): 1 s on 4 vCPUs (AMD EPYC).", "phonopy, phonon dispersion from given force constants (10 atoms): 2 s on 4 vCPUs (AMD EPYC).", "Together these used 22 vCPU-hours."]}}